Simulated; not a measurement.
{"material": "amorphous SiO₂/largely crystalline HfO₂ with an oxide layer of 75% Ce and 25% Ta", "family": "dipole layers between amorphous silica and largely crystalline hafnia", "design": {"dopant": "Ce", "codopant": "Ta", "share": 25}, "added_cations_1e14_per_cm2": {"Ce": 5.44, "Ta": 1.81}, "method": "Learned potentials made this structure. NEP89 quenched the two films, and PET-MAD relaxed them, and then, with every mass set to 25 u, melted the middle of the stack at 5000 K, held it at 3200 K for 4.5 ps, cooled it to 1400 K in 9 ps and then to 100 K, and relaxed it. r²SCAN at 500 eV (PAW, Γ point, dipole correction) then relaxed it for up to 12 steps, towards 0.12 eV/Å. Atoms tagged 0 stayed where the potentials put them, and those tagged 2 moved as one body. The undoped stacks' and crystalline oxides' values were calculated beforehand in the DFT code, with the same PAW files. A threshold shift is the vacuum step of a blank, which is the same stack with a layer of HfO₂, less this stack's.", "check_against_measurements": "This method missed its check: for six elements, differences between mean shifts were 0.32 V off, where 0.25 was allowed and predicting no change gives 0.44. That supports a large change's direction, and not its size. The other quantities are unchecked. No measured shift was compared for Ce.", "limits": "There is no silicon channel, gate metal or fixed charge, and the layer was put at the interface by hand. The potentials have no explicit long-range electrostatics. PET-MAD's energies favour large dipoles more than r²SCAN's do, so it probably exaggerates differences between layers. The slab's free faces can set its gap. The melt's height is fixed by an assumed volume for each oxide, which the added thickness mostly repeats.", "note": "This is one small glass. Its step scatters from glass to glass by 0.6 to 1.2 V, depending on the layer, so only the mean of many is a prediction. A state's shares are as the DFT code divides it among the atoms, and another division would give other shares.", "zero_of_the_shifts": "The blank only adds HfO₂ to HfO₂, which should shift nothing, yet its vacuum step lies 0.26 ± 0.05 V from that of the stack with no layer, for an unknown cause. So the zero of these shifts is unsure by about that much, and those from the blank were mostly more negative than the measured ones.", "threshold_shift_of_all_cells_V": {"mean": -0.373, "standard_error": 0.055, "cells": 120, "mean_from_the_stack_with_no_layer": -0.098}, "r2SCAN": {"vacuum_step_hafnia_less_silica_eV": -1.153, "slab_gap_eV": 1.441, "highest_filled_state_shares": {"O": 0.95, "Si": 0.0, "Hf": 0.05, "Ce": 0.0, "Ta": 0.0}, "lowest_empty_state_shares": {"O": 0.03, "Si": 0.0, "Hf": 0.0, "Ce": 0.97, "Ta": 0.0}, "threshold_shift_V": -0.309, "largest_force_left_eV_per_angstrom": 0.114, "dopants": {"Ce": {"effective_coordination_number": 4.76, "oxygen_bond_angstrom": 2.213, "share_of_its_oxygens_on_Si": 0.27, "share_of_its_oxygens_on_Hf": 0.55}, "Ta": {"effective_coordination_number": 6.18, "oxygen_bond_angstrom": 2.012, "share_of_its_oxygens_on_Si": 0.31, "share_of_its_oxygens_on_Hf": 0.46}}, "Si_O_Si_bridges": 43, "oxygens_on_one_Si": 10, "O_O_bonds": 0}, "structure_from_the_learned_potentials": {"cell_angstrom": [10.5, 10.5, 30.0], "elements": "O Si O O O O O O O O O O O Si Si Si O O Si Si O O O O Si Si O Si Si O Si O Si O O O O Si O Si Si O O O Si O O O O O Si O O O O O O O Si O Si O Si O O Si Si Si Si O O O Hf O O Hf Hf O O O O O O O O O O O O Hf O O O Hf O Hf O O O O O O Hf O Hf O O Hf Hf Hf O O Hf O O O Hf Hf O O O O Hf O Hf Hf O Hf O Hf O Hf O O Hf Hf O O O Hf O O O Hf O O Ce O Ce Ce O O O Ta O O Ce Ce O O O Ce O O O Ta O O O", "tags": "0110011100010000110011011111000110010011100000101001011000011110001100111112112222211121222111121121222111221121222211221121212211222112221112121111111111111111111111111", "positions_angstrom": [[9.02, 7.674, 6.346], [10.064, 7.737, 11.589], [3.194, 7.262, 11.149], [6.569, 7.898, 8.956], [5.704, 0.952, 7.998], [10.169, 1.436, 11.405], [7.901, 6.981, 14.939], [2.49, 2.005, 9.628], [7.184, 9.766, 6.409], [5.627, 4.313, 5.78], [6.888, 3.154, 7.665], [1.263, 3.364, 11.683], [9.786, 10.264, 6.306], [10.114, 6.482, 6.684], [3.222, 9.884, 6.627], [6.782, 3.162, 6.037], [9.878, 6.836, 12.912], [3.796, 3.068, 17.132], [4.653, 4.762, 7.046], [9.652, 3.538, 6.321], [5.616, 5.915, 10.591], [0.701, 6.938, 10.724], [3.261, 10.345, 8.179], [5.85, 2.677, 10.044], [5.98, 5.532, 12.129], [2.154, 6.479, 10.164], [1.762, 10.175, 10.595], [6.95, 6.545, 16.202], [9.175, 4.836, 8.943], [6.327, 1.685, 5.546], [5.993, 0.391, 6.474], [7.023, 9.912, 10.528], [0.7, 0.175, 11.797], [0.166, 2.249, 6.179], [3.303, 5.57, 6.622], [9.372, 3.74, 12.761], [5.41, 5.811, 8.012], [2.508, 6.942, 7.038], [4.897, 9.118, 12.081], [5.3, 2.652, 11.564], [7.793, 8.751, 9.673], [2.224, 7.022, 8.631], [3.272, 8.268, 6.546], [9.987, 6.098, 8.276], [8.67, 9.215, 6.837], [1.891, 0.118, 6.005], [8.706, 7.857, 10.669], [4.352, 3.371, 7.883], [5.589, 1.12, 12.106], [10.084, 5.055, 5.874], [0.534, 0.724, 6.709], [9.711, 4.068, 10.272], [1.067, 7.062, 6.327], [6.671, 8.055, 16.859], [7.687, 4.296, 14.909], [8.748, 9.251, 8.458], [8.274, 3.358, 5.465], [9.363, 3.619, 7.904], [5.638, 2.512, 8.471], [3.734, 2.954, 11.596], [6.238, 10.083, 11.934], [7.474, 5.867, 12.484], [10.182, 3.113, 11.521], [4.597, 10.316, 5.906], [0.81, 0.624, 8.338], [6.348, 6.304, 9.212], [2.482, 3.3, 10.639], [4.009, 7.745, 12.468], [2.168, 0.381, 9.228], [7.698, 5.417, 9.207], [5.884, 3.9, 12.421], [2.509, 4.857, 10.067], [0.358, 7.257, 18.497], [2.732, 10.133, 15.784], [3.714, 3.544, 20.825], [1.965, 0.757, 24.102], [1.926, 10.107, 20.369], [0.135, 6.086, 20.235], [3.714, 7.156, 24.534], [3.714, 9.963, 24.475], [7.212, 9.965, 24.482], [7.216, 1.906, 24.533], [3.714, 4.713, 24.48], [7.218, 3.552, 20.889], [7.448, 6.039, 20.293], [3.749, 8.846, 20.869], [8.954, 4.76, 22.526], [5.452, 10.427, 15.648], [8.963, 7.481, 22.719], [8.963, 0.759, 24.105], [5.463, 10.008, 22.521], [7.104, 2.68, 16.972], [5.446, 3.437, 19.064], [5.449, 10.277, 20.434], [9.263, 10.368, 15.81], [1.964, 6.008, 24.107], [5.633, 5.645, 15.911], [3.673, 6.048, 20.731], [8.953, 10.008, 22.521], [0.251, 3.641, 20.963], [7.212, 4.716, 24.488], [5.463, 4.76, 22.525], [5.465, 0.758, 24.106], [7.801, 5.952, 17.479], [5.528, 4.95, 20.414], [3.69, 0.949, 20.578], [3.714, 1.904, 24.532], [0.215, 3.344, 23.007], [7.233, 2.183, 19.046], [1.914, 4.86, 20.4], [1.962, 4.755, 22.524], [7.202, 0.817, 20.585], [3.716, 8.593, 23.004], [1.965, 2.229, 22.715], [5.464, 7.481, 22.721], [1.962, 10.004, 22.519], [3.7, 7.465, 19.257], [9.07, 4.733, 20.454], [0.212, 9.963, 24.472], [0.215, 7.156, 24.532], [8.79, 3.506, 18.88], [0.182, 9.036, 20.983], [0.215, 8.593, 23.003], [0.332, 0.543, 19.551], [7.214, 3.349, 23.009], [8.977, 10.007, 20.224], [7.216, 7.157, 24.535], [3.715, 3.344, 23.006], [0.304, 2.525, 16.74], [4.319, 10.102, 17.25], [0.216, 1.904, 24.531], [8.963, 6.01, 24.11], [5.466, 2.231, 22.721], [9.079, 8.333, 18.877], [7.086, 7.54, 18.952], [5.465, 6.009, 24.11], [8.964, 2.232, 22.718], [0.213, 4.714, 24.478], [5.316, 8.969, 18.869], [2.387, 7.934, 15.681], [5.39, 6.358, 18.912], [1.964, 7.478, 22.717], [1.88, 8.55, 19.115], [7.214, 8.598, 23.006], [2.496, 5.942, 15.646], [2.792, 0.668, 18.289], [7.587, 9.427, 15.246], [4.245, 2.286, 14.444], [9.031, 4.039, 16.719], [3.606, 0.428, 13.967], [0.046, 5.41, 17.642], [3.704, 8.137, 17.143], [8.574, 0.626, 18.492], [8.899, 5.36, 13.743], [0.716, 8.198, 16.694], [3.116, 8.294, 13.717], [5.584, 3.496, 15.728], [1.922, 4.409, 16.858], [7.201, 9.816, 13.178], [5.36, 0.994, 18.606], [2.084, 3.38, 18.962], [0.183, 0.524, 17.322], [2.27, 6.058, 18.61], [4.925, 6.479, 12.95], [1.657, 0.572, 13.031], [3.741, 2.354, 19.103], [10.182, 4.982, 15.084], [10.39, 9.282, 12.022], [7.178, 8.789, 20.7]]}, "structure_after_r2SCAN": {"cell_angstrom": [10.5, 10.5, 30.0], "elements": "O Si O O O O O O O O O O O Si Si Si O O Si Si O O O O Si Si O Si Si O Si O Si O O O O Si O Si Si O O O Si O O O O O Si O O O O O O O Si O Si O Si O O Si Si Si Si O O O Hf O O Hf Hf O O O O O O O O O O O O Hf O O O Hf O Hf O O O O O O Hf O Hf O O Hf Hf Hf O O Hf O O O Hf Hf O O O O Hf O Hf Hf O Hf O Hf O Hf O O Hf Hf O O O Hf O O O Hf O O Ce O Ce Ce O O O Ta O O Ce Ce O O O Ce O O O Ta O O O", "tags": "0110011100010000110011011111000110010011100000101001011000011110001100111112112222211121222111121121222111221121222211221121212211222112221112121111111111111111111111111", "positions_angstrom": [[9.02, 7.674, 6.346], [10.069, 7.702, 11.572], [3.216, 7.214, 11.12], [6.569, 7.898, 8.956], [5.704, 0.952, 7.998], [10.191, 1.394, 11.375], [7.936, 6.87, 14.875], [2.495, 1.992, 9.631], [7.184, 9.766, 6.409], [5.627, 4.313, 5.78], [6.888, 3.154, 7.665], [1.261, 3.341, 11.683], [9.786, 10.264, 6.306], [10.114, 6.482, 6.684], [3.222, 9.884, 6.627], [6.782, 3.162, 6.037], [9.899, 6.786, 12.889], [3.837, 2.922, 17.037], [4.653, 4.762, 7.046], [9.652, 3.538, 6.321], [5.612, 5.882, 10.578], [0.707, 6.917, 10.71], [3.261, 10.345, 8.179], [5.848, 2.671, 10.044], [6.013, 5.491, 12.101], [2.154, 6.452, 10.147], [1.778, 10.153, 10.588], [6.992, 6.406, 16.132], [9.175, 4.836, 8.943], [6.327, 1.685, 5.546], [5.993, 0.391, 6.474], [7.042, 9.906, 10.522], [0.709, 0.135, 11.783], [0.166, 2.249, 6.179], [3.303, 5.57, 6.622], [9.353, 3.656, 12.732], [5.41, 5.811, 8.012], [2.508, 6.942, 7.038], [4.9, 9.081, 12.038], [5.288, 2.627, 11.557], [7.802, 8.738, 9.667], [2.224, 7.022, 8.631], [3.272, 8.268, 6.546], [9.987, 6.098, 8.276], [8.67, 9.215, 6.837], [1.891, 0.118, 6.005], [8.708, 7.838, 10.664], [4.352, 3.371, 7.883], [5.578, 1.084, 12.071], [10.084, 5.055, 5.874], [0.534, 0.724, 6.709], [9.721, 4.059, 10.265], [1.067, 7.062, 6.327], [6.747, 7.906, 16.816], [7.682, 4.229, 14.855], [8.748, 9.251, 8.458], [8.274, 3.358, 5.465], [9.363, 3.619, 7.904], [5.638, 2.512, 8.471], [3.728, 2.943, 11.596], [6.237, 10.06, 11.912], [7.52, 5.808, 12.41], [10.185, 3.07, 11.49], [4.597, 10.316, 5.906], [0.81, 0.624, 8.338], [6.348, 6.304, 9.212], [2.476, 3.288, 10.635], [4.042, 7.688, 12.421], [2.168, 0.381, 9.228], [7.698, 5.417, 9.207], [5.886, 3.868, 12.416], [2.491, 4.833, 10.047], [0.407, 7.064, 18.435], [2.805, 9.956, 15.72], [3.78, 3.307, 20.728], [2.024, 0.521, 24.015], [1.994, 9.877, 20.308], [0.192, 5.865, 20.156], [3.773, 6.92, 24.447], [3.773, 9.727, 24.388], [7.272, 9.729, 24.395], [7.275, 1.67, 24.446], [3.774, 4.477, 24.393], [7.273, 3.325, 20.79], [7.518, 5.815, 20.194], [3.8, 8.627, 20.783], [9.014, 4.524, 22.439], [5.513, 10.221, 15.602], [9.023, 7.245, 22.632], [9.023, 0.523, 24.018], [5.522, 9.772, 22.434], [7.146, 2.49, 16.874], [5.508, 3.253, 18.96], [5.502, 10.069, 20.365], [9.323, 10.276, 15.732], [2.024, 5.772, 24.02], [5.645, 5.56, 15.835], [3.722, 5.816, 20.636], [9.013, 9.772, 22.433], [0.308, 3.409, 20.864], [7.272, 4.48, 24.401], [5.523, 4.524, 22.438], [5.525, 0.522, 24.019], [7.836, 5.761, 17.382], [5.592, 4.736, 20.333], [3.746, 0.737, 20.49], [3.774, 1.668, 24.445], [0.275, 3.108, 22.92], [7.279, 1.987, 18.961], [1.956, 4.637, 20.316], [2.021, 4.519, 22.437], [7.261, 0.599, 20.475], [3.776, 8.357, 22.916], [2.025, 1.993, 22.628], [5.524, 7.245, 22.634], [2.021, 9.768, 22.432], [3.751, 7.241, 19.175], [9.133, 4.5, 20.372], [0.272, 9.727, 24.385], [0.275, 6.92, 24.445], [8.842, 3.291, 18.784], [0.237, 8.8, 20.886], [0.274, 8.357, 22.915], [0.388, 0.322, 19.503], [7.274, 3.113, 22.922], [9.041, 9.784, 20.16], [7.275, 6.921, 24.448], [3.775, 3.108, 22.919], [0.368, 2.393, 16.646], [4.36, 9.898, 17.199], [0.276, 1.668, 24.444], [9.022, 5.774, 24.023], [5.526, 1.995, 22.633], [9.13, 8.141, 18.792], [7.139, 7.342, 18.899], [5.525, 5.773, 24.023], [9.024, 1.996, 22.631], [0.273, 4.478, 24.39], [5.351, 8.771, 18.798], [2.427, 7.76, 15.611], [5.453, 6.159, 18.846], [2.024, 7.242, 22.63], [1.94, 8.346, 19.026], [7.273, 8.362, 22.919], [2.566, 5.778, 15.546], [2.838, 0.482, 18.202], [7.618, 9.328, 15.23], [4.315, 2.136, 14.395], [9.045, 3.87, 16.627], [3.625, 0.29, 13.915], [0.069, 5.216, 17.583], [3.744, 7.935, 17.066], [8.66, 0.439, 18.392], [8.923, 5.297, 13.702], [0.761, 7.978, 16.621], [3.137, 8.209, 13.664], [5.6, 3.397, 15.685], [1.938, 4.247, 16.773], [7.161, 9.777, 13.182], [5.407, 0.804, 18.51], [2.132, 3.169, 18.873], [0.215, 0.414, 17.309], [2.308, 5.842, 18.518], [4.983, 6.458, 12.936], [1.661, 0.514, 13.028], [3.795, 2.161, 19.024], [10.214, 4.87, 15.02], [10.402, 9.242, 12.017], [7.23, 8.572, 20.621]]}, "run_times": ["melt and quench of 2 cells with the learned potential PET-MAD, 64 runs (169 atoms): 2,068 to 5,326 s each on 4 vCPUs (AMD EPYC, Intel Xeon).", "r²SCAN relaxation, 127 runs (169 atoms): 461 to 5,617 s each on 16 vCPUs (AMD EPYC, Intel Xeon).", "HSE06 single point, 4 runs (169 atoms): 771 to 1,297 s each on 16 vCPUs (AMD EPYC, Intel Xeon)."]}